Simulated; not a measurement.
{"formula": "Hf2CoZn", "space_group": "P4/mmm", "property": "optical response and colour of a metal", "method": {"name": "r²SCAN", "program": "dft", "known_error": "In our tests on 21 metals, its reflectance near 633 nm missed the measured one by 4 percentage points in the median, but by 19 to 28 in copper, TiN and AuAl₂, and in an earlier test by 38 in VN."}, "notes": ["The spectrum is that of independent particles, without local fields or spin–orbit coupling. The free electrons' damping isn't calculated, but taken as 0.1 eV. The transitions between bands are smeared by 0.1 eV, and their lifetimes, which would smooth peaks and dips, are left out.", "A reflectance is a flat surface's at normal incidence, and the colour is that of its mirror reflection in daylight. They and ε are means over polarisations. The film is free-standing and has that mean ε, and the sunlight is AM1.5G. The sphere is far smaller than the wavelength, and a value for a range is a mean over photon energy. The dip is the lowest clear local minimum from 390 to 750 nm, and its place is only rough.", "These are the figures of the magnetic order that is given, and can change much with that order. The plasma energy and colour can be far off if the moments are false.", "The lowest plasmon is taken as the first energy at which ε₁ rises through zero with an ε₂ under 2, or under 5 if that zero is sharp. The strongest peak of energy loss can lie far higher. Over 8 eV ε₁ often grazes zero, so the plasmon can be many eV wide, and another zero could have counted. Its energy hasn't been tested against measurement.", "The remaining notes are on the crystal's structure and ground state.", "r²SCAN puts the magnetic metals Cr, Fe and Co too low in energy beside many of their compounds, so one that has been made can seem unstable, most of all where that element is among its competing phases.", "r²SCAN can give a metal moments that are too large, or that the real one lacks, and can choose the wrong order."], "values": {"unscreened_plasma_energy_of_free_electrons_eV": 2.51, "least_unscreened_plasma_energy_over_polarisations_eV": 1.87, "polarisation_of_plasmon_and_onset": "across c", "lowest_plasmon_eV": 15.43, "interband_onset_eV": null, "reflectance_percent": {"450 nm": 48, "550 nm": 50, "633 nm": 52, "650 nm": 51}, "permittivity_at_633_nm": {"ε1": 8.0, "ε2": 23}, "dip_in_reflectance": {"wavelength_nm": 400, "reflectance_percent": 45}, "interband_ε2": {"0.5 eV": 31, "0.75 eV": 34, "1 eV": 30, "1.25 eV": 22, "1.5 eV": 21, "2 eV": 23, "3 eV": 14, "5 eV": 9.3}, "colour_CIELAB": {"L*": 76, "a*": 1, "b*": 2, "C*": 3}, "sunlight_absorbed_by_an_opaque_piece_percent": 48, "daylight_through_a_10_nm_film_percent": 23, "width_of_hyperbolic_range_eV": 0.0, "absorption_of_a_small_sphere_in_water_um2_per_um3": {"400 to 700 nm": 13, "700 to 1350 nm": 5.1}, "mean_interband_ε2_from_800_to_2500_nm": 28}, "structure": {"cell": {"a": 3.21, "c": 6.54}, "sites": [["Hf", "2g", 0, 0, 0.2391], ["Co", "1c", 0.5, 0.5, 0], ["Zn", "1d", 0.5, 0.5, 0.5]], "relaxed_in": "r²SCAN", "starting_structure": "a calculated one from the Alexandria database"}, "ground_state": {"method": "r²SCAN", "program": "dft", "energy_above_hull_meV_per_atom": 29, "magnetic_order": "antiferromagnetic"}, "notes_on_the_results": {"notes": ["The free electrons' plasma energy is 2.51 eV (2.8 across c and 1.9 along c). The plasmon is given for light polarised across c, where the crystal conducts best. That polarisation's ε₁ first rises through zero at 0.63 eV, but with an ε₂ of 29 that is too damped to count as a plasmon. The lowest zero that is sharp, or has little loss, is the plasmon at 15.43 eV.", "For light polarised across c, the ε₂ of the transitions between bands is already over 1 at 0.3 eV, the lowest energy that is looked at, so no onset is given. A clear window, in which it stays under 1 just above the plasmon, is looked for only where the plasmon lies under 5 eV.", "The absorption of a small sphere of it in water has no strong, clear peak between 0.5 and 5 eV, but rises to 57 μm² per μm³ by 5 eV. The sphere's plasmon needs ε₁ near −3.5 and a small ε₂.", "From 3.81 eV to 4.16 eV, ε₁ is negative for one polarisation and positive for another, and that is the widest of several such stretches. But to count as hyperbolic it has to be larger in size than ε₂ in both, and no such range is 0.05 eV wide. Within that stretch it comes nearest at 4.08 eV, where ε is 0.48 + 14i across c and −0.86 + 13i along c."]}, "run_times": {"this_property": ["r²SCAN single point with independent-particle optics (8 atoms, 1,728 k-points, 432-point k-mesh for the optics, 153 bands, k·p interpolation between the k-points, spin-polarised): 1.7 min on 16 vCPUs (AMD EPYC)."]}}